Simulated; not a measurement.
{"formula": "Li3VSe4", "space_group": "P-43m", "property": "band gap", "method": {"name": "HSE06, without phonons or spin–orbit coupling, but for the values that name the coupling", "program": "our DFT code", "known_error": "We have no test on such crystals, and in our tests on other compounds of early transition metals HSE06 was usually wider than the measured gap, mostly an edge of absorption, by 0.4 to 1.0 eV."}, "structure": {"cell": {"a": 6.086}, "sites": [["Li", "3c", 0, 0.5, 0.5], ["V", "1b", 0.5, 0.5, 0.5], ["Se", "4e", 0.2835, 0.2835, 0.2835]], "relaxed_in": "r²SCAN+rVV10", "starting_structure": "a calculated one, made by putting other elements into a structure from the Materials Project or the Crystallography Open Database and relaxing it with the learned potential PET-OMat"}, "values": {"band_gap_eV": 2.45, "gap_type": "indirect", "valence_top_at": "M", "conduction_bottom_at": "Γ", "least_direct_gap_eV": 2.72, "least_direct_gap_at": "M", "band_gap_with_spin_orbit_eV": 2.44}, "ground_state": {"method": "r²SCAN+rVV10", "program": "our DFT code", "energy_above_hull_meV_per_atom": 59, "band_gap_eV": 1.69, "magnetic_order": "none"}, "repeats": [{"of": "relaxation and ground state", "report": ["VASP relaxed Li₃VSe₄ again in r²SCAN+rVV10, from our DFT code's structure but with its own starting spins, with VASP's own PAW files and energies of the elements. Our DFT code's values are in brackets.", "It has space group P-43m, with a = 6.089 Å (6.086 Å), and no atom shifted by more than 0.001 Å within the cell.", "Formation energy: −1.070 eV per atom (−1.065).", "Volume: 28.22 Å³ per atom (28.18).", "Gap in HSE06: 2.46 eV (2.45).", "Gap in r²SCAN+rVV10: 1.69 eV (1.69).", "For the gap, VASP ran HSE06 on a coarse k-mesh. Its gap is corrected by the change in our DFT code's from that mesh to the ground state's, which is under 0.01 eV."], "run_times": {"this_calculation": ["The learned potential PET-OMat, finite-difference Hessian to precondition DFT's relaxation (8 atoms): 10 s on 4 vCPUs (Intel Xeon).", "Our DFT code, HSE06 single point with band energies (8 atoms, 3×3×3 k-mesh, bands at 2 k-points): 11 s on 16 vCPUs (Intel Xeon)."]}}, {"of": "a study of the band edges with spin–orbit coupling", "report": ["VASP calculated the crystal again in r²SCAN with spin–orbit coupling, self-consistently and with no atom moved. VASP's levels were taken at the k-points of our DFT code's edges. The bands without the coupling are our DFT code's, and so is the finding of which levels have opposed spins.", "Band gap with the coupling: 1.69 eV, indirect, from M to Γ.", "Without the coupling, neither edge is a threefold level that lies clear of the other bands, so no split-off energy is given.", "Spins at the valence edge: the band's two branches lie within 1 meV of each other. Near M they part by 2αk, with a linear coefficient α of 0.07 eV Å across [0 0 1] and next to nothing along it.", "Spins at the conduction edge: the band's two branches lie within 1 meV of each other. At Γ the level is fourfold, or nearly, so no one linear coefficient describes it."]}], "notes_on_the_results": {"notes": ["The gap with spin–orbit coupling is HSE06's, less the 0.01 eV that the coupling takes from the gap in r²SCAN on this structure."]}, "run_times": {"this_property": ["Our DFT code, HSE06 single point with band energies (8 atoms, 54 k-points, bands at 2 k-points): 16 s on 16 vCPUs (AMD EPYC).", "Our DFT code, r²SCAN single point, 2 runs (8 atoms): 8 s (54 k-points) and 12 s (256 k-points) on 4 vCPUs (Intel Xeon).", "Our DFT code, r²SCAN single point with band energies, 2 runs (8 atoms, 54 k-points): 8 s (bands at 6 k-points) and 12 s (bands at 19 k-points) on 4 vCPUs (Intel Xeon).", "Our DFT code, r²SCAN+SOC single point with band energies (8 atoms, 54 k-points, with a search for the band edges over many further k-points): 13 s on 16 vCPUs (Intel Xeon).", "Together these used 10 vCPU-minutes.", "Of these, the runs added for a study of the band edges with spin–orbit coupling (methods run: r²SCAN, r²SCAN+SOC) used 6.1 vCPU-minutes.", "A calculation may also rest on runs that weren't added for it."]}}